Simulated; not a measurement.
{"formula": "RbCuCl2F", "space_group": "I4/mcm", "property": "relaxed structure and formation energy", "method": {"name": "r²SCAN+U (U = 3 eV on Cu)", "program": "dft", "known_error": "On oxides, oxysalts and halides of mono- and divalent Cu in our tests, each left out of the fit of its elements' energies, it missed measured formation enthalpies by 0.02 eV per atom on average. Its competing phases and elements may have used any of our builds. Put on one zero, their energies agreed within 0.13 meV per atom in nine of ten, but about one magnetic run in fifty ended in another state."}, "notes": ["A learned potential took the relaxation's first steps, and DFT finished it. No distortion of lower symmetry was looked for, except any that an order of spins or orbitals brings, so the crystal may be unstable against one.", "The hull is built from a list of measured and predicted phases of these elements, in the same method. Most of those were relaxed by a learned potential and then loosely by DFT, which in a few left the potential's cell as it was.", "The energies of the metals with a U, and of O₂, F₂ and Cl₂, each have a shift that is fitted to measured formation enthalpies.", "The formation energy is relative to bcc Rb, Cu's fitted energy, Cl₂'s fitted energy and F₂'s fitted energy.", "Our list of phases has no other structure of this formula, so none was compared.", "Its gap is called direct or indirect in the zone of the magnetic cell, which is twice as large as the crystal's primitive cell and folds its bands.", "In our tests on five chlorides and bromides, the gap in r²SCAN with a U was up to 1.5 eV too narrow. We have tested no fluoride, whose gap may be several eV too narrow.", "r²SCAN+U can choose the wrong magnetic order, or give one to a crystal that really has none."], "caution": "Some of these results are doubtful; see the notes after them.", "values": {"formation_energy_eV_per_atom": -1.682, "energy_above_hull_meV_per_atom": 34, "band_gap_eV": 1.91, "gap_is_direct": true, "least_direct_gap_eV": 1.91, "density_g_per_cm3": 3.65, "volume_Å3_per_atom": 21.73, "magnetic_order": "antiferromagnetic", "kind_of_order_is_decided_in_this_method": true, "net_moment_μB_per_formula_unit": 0.0, "dimensions_of_bonding": 3, "is_polar": false, "nearest_neighbours_Å": {"Cu–F": 1.94, "Cu–Cl": 2.25, "Rb–Cl": 3.3}, "neighbours": {"Rb": "8 Cl at 3.30 Å [distorted RbCl₈ cube]", "Cu": "2 F at 1.94 Å (180° apart) and 4 Cl (2 at 2.25 and 2 at 3.03 Å) [CuF₂Cl₄ octahedron, uneven bonds]", "Cl": "2 Cu at 2.25 and 3.03 Å and 4 Rb at 3.30 Å", "F": "2 Cu at 1.94 Å (180° apart)"}, "shortest_distances_of_other_pairs_Å": {"Rb–Rb": 3.89, "Cu–Cu": 3.89}, "lowest_mixture_of_other_formulas": [{"formula": "RbCuCl3", "space_group": "C2/c", "share_of_atoms": 0.667, "formation_energy_eV_per_atom": -1.37, "structure_is_from": "the Materials Project"}, {"formula": "RbCuF3", "space_group": "I4/mcm", "share_of_atoms": 0.333, "formation_energy_eV_per_atom": -2.406, "structure_is_from": "the Materials Project"}], "energy_above_that_mixture_meV_per_atom": 34}, "structure": {"cell": {"a": 7.476, "c": 7.777}, "sites": [["Rb", "4a", 0, 0, 0.25], ["Cu", "4d", 0, 0.5, 0], ["Cl", "8h", 0.2131, 0.7131, 0], ["F", "4b", 0, 0.5, 0.25]], "relaxed_in": "r²SCAN+U (U = 3 eV on Cu)", "before_relaxation": {"source": "a calculated one, made by putting other elements into a structure from the Materials Project or the Crystallography Open Database and relaxing it with the learned potential PET-OMat", "space_group": "I4/mcm", "cell": {"a": 7.588, "c": 7.937}, "sites": [["Rb", "4a", 0, 0, 0.25], ["Cu", "4d", 0, 0.5, 0], ["Cl", "8h", 0.2074, 0.7074, 0], ["F", "4b", 0, 0.5, 0.25]]}}, "notes_on_the_results": {"notes": ["Through its 4 Cl and 2 F, Cu shares corners with 6 Cu (Cu–F/Cl–Cu 180°). That count leaves out Rb.", "Occupations of the d shells' natural orbitals, out of 1 for each spin, with U = 3 eV on Cu: Cu, majority 1.00 × 3, 0.99, 0.98 and minority 1.00 × 3, 0.98, 0.35.", "The electrons with a U may settle in several states, and this is the lowest that a search found in this cell."]}, "run_times": {"relaxation_and_ground_state": ["The learned potential PET-MAD, first guess at the structure, which DFT may not use (10 atoms): 12 s on 4 vCPUs (Intel Xeon).", "r²SCAN+U single point, 15 runs: from 11 s (10 atoms, 5×5×5 k-mesh, light settings) to 40 s (20 atoms, 48 k-points, spin-polarised, light settings) on 4 vCPUs (Intel Xeon), summing to 5.7 min.", "r²SCAN+U single point, 2 runs (20 atoms, spin-polarised): 16 s (5×5×5 k-mesh) and 32 s (64 k-points, light settings) on 16 vCPUs (Intel Xeon).", "r²SCAN+U search for the lowest filling of the orbitals, 2 runs (spin-polarised, light settings): 15 s (10 atoms, 16 k-points) and 16 s (20 atoms, 8 k-points) on 4 vCPUs (Intel Xeon).", "r²SCAN+U relaxation, 2 runs (spin-polarised): 11 s (20 atoms, 3×3×3 k-mesh, 5 steps) and 13 s (10 atoms, 5×5×5 k-mesh, 6 steps) on 16 vCPUs (Intel Xeon).", "r²SCAN+U single point with band energies, 2 runs (20 atoms, 5×5×5 k-mesh, spin-polarised): 12 s (bands at 3 k-points) and 24 s (bands at 25 k-points) on 16 vCPUs (Intel Xeon).", "Together these used 54 vCPU-minutes."]}}